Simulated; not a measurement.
{"series": "Mn adatoms at steps of Pt", "what_changes": "the step", "about": "These values are gathered from the members' own records, and the series may have further members that aren't given here. A pair of members is compared in the methods that have both. The methods disagree on it if two put it in opposite orders, each by more than any stated margin, and it's otherwise too close to tell if one is within that margin. Signs are counted likewise. A percentage is null where the mean size is within the margin. Agreement between methods doesn't show that they're right.", "quantities": [{"quantity": "barrier for hopping along the step's foot, in eV", "methods_and_checks": ["Plane-wave PAW in the DFT code. Sites and paths were searched on a learned potential that was corrected to each member's first method, and were converged in every semilocal one, while any hybrid's values are single points. The steps lie only four to six rows apart, and wider terraces weren't tried. That, the slab's thinness and its k-mesh can each move a small value by a large part of itself. A barrier for hopping is the highest saddle on the lowest route that was found from the adatom's lowest site to a copy of it, less that site's energy. Against 5 measured barriers along steps, r²SCAN+rVV10's median error is 35% (0.27 eV), and against 10 measured Ehrlich–Schwoebel barriers it is 0.15 eV (120% of their mean size), with 0.68 eV the worst. PBEsol's are 39% and 136%, and RPBE's 30% and 98%. Always guessing the median measured value would err by 18% and 0.05 eV (44%), so both miss our marks. It was noticed afterwards that one measured descent probably counts from a trap at the step's brink. Counted so, r²SCAN+rVV10's median error falls to 0.10 eV (85%), which still misses. Real steps have kinks, at which descent can be easier."], "members": [{"member": "a B step (with a triangular microfacet) of Pt(111)", "note": "Its own record lists a doubt.", "PBEsol": 0.339, "r²SCAN+rVV10": 0.31, "RPBE": 0.263}, {"member": "a close-packed step of Pt(100)", "note": "Its own record lists a doubt.", "r²SCAN+rVV10": 0.572, "PBEsol": 0.65, "RPBE": 0.547}, {"member": "an A step (with a square microfacet) of Pt(111)", "note": "Its own record lists a doubt.", "PBEsol": 0.633, "r²SCAN+rVV10": 0.548, "RPBE": 0.538}], "agreement": {"margin": 0.02, "all methods": {"on_each_member's_sign": {"agree": 3, "disagree": 0}, "on_each_pair's_order": {"agree": 2, "disagree": 0, "too_close_to_tell": 1}}, "r²SCAN+rVV10 against PBEsol": {"on_each_member's_sign": {"agree": 3, "disagree": 0}, "on_each_pair's_order": {"agree": 2, "disagree": 0, "too_close_to_tell": 1}, "mean_difference": -0.064, "mean_absolute_difference_as_percent_of_the_mean_size": 11.8, "mean_absolute_difference_in_changes_between_members_as_percent_of_their_mean_size": 18.0}, "RPBE against PBEsol": {"on_each_member's_sign": {"agree": 3, "disagree": 0}, "on_each_pair's_order": {"agree": 2, "disagree": 0, "too_close_to_tell": 1}, "mean_difference": -0.0913, "mean_absolute_difference_as_percent_of_the_mean_size": 16.9, "mean_absolute_difference_in_changes_between_members_as_percent_of_their_mean_size": 8.7}}}, {"quantity": "Ehrlich–Schwoebel barrier, by a hop, in eV", "methods_and_checks": ["Plane-wave PAW in the DFT code. Sites and paths were searched on a learned potential that was corrected to each member's first method, and were converged in every semilocal one, while any hybrid's values are single points. The steps lie only four to six rows apart, and wider terraces weren't tried. That, the slab's thinness and its k-mesh can each move a small value by a large part of itself. An Ehrlich–Schwoebel barrier is the descent's saddle less that of the terrace's hop. Against 5 measured barriers along steps, r²SCAN+rVV10's median error is 35% (0.27 eV), and against 10 measured Ehrlich–Schwoebel barriers it is 0.15 eV (120% of their mean size), with 0.68 eV the worst. PBEsol's are 39% and 136%, and RPBE's 30% and 98%. Always guessing the median measured value would err by 18% and 0.05 eV (44%), so both miss our marks. It was noticed afterwards that one measured descent probably counts from a trap at the step's brink. Counted so, r²SCAN+rVV10's median error falls to 0.10 eV (85%), which still misses. Real steps have kinks, at which descent can be easier."], "members": [{"member": "a B step (with a triangular microfacet) of Pt(111)", "note": "Its own record lists a doubt.", "PBEsol": 0.386, "r²SCAN+rVV10": 0.387, "RPBE": 0.339}, {"member": "a close-packed step of Pt(100)", "note": "Its own record lists a doubt.", "r²SCAN+rVV10": 0.264, "PBEsol": 0.237, "RPBE": 0.178}, {"member": "an A step (with a square microfacet) of Pt(111)", "note": "Its own record lists a doubt.", "PBEsol": 0.234, "r²SCAN+rVV10": 0.266, "RPBE": 0.193}], "agreement": {"margin": 0.02, "all methods": {"on_each_member's_sign": {"agree": 3, "disagree": 0}, "on_each_pair's_order": {"agree": 2, "disagree": 0, "too_close_to_tell": 1}}, "r²SCAN+rVV10 against PBEsol": {"on_each_member's_sign": {"agree": 3, "disagree": 0}, "on_each_pair's_order": {"agree": 2, "disagree": 0, "too_close_to_tell": 1}, "mean_difference": 0.02, "mean_absolute_difference_as_percent_of_the_mean_size": 7.0, "mean_absolute_difference_in_changes_between_members_as_percent_of_their_mean_size": 20.4}, "RPBE against PBEsol": {"on_each_member's_sign": {"agree": 3, "disagree": 0}, "on_each_pair's_order": {"agree": 2, "disagree": 0, "too_close_to_tell": 1}, "mean_difference": -0.049, "mean_absolute_difference_as_percent_of_the_mean_size": 17.2, "mean_absolute_difference_in_changes_between_members_as_percent_of_their_mean_size": 11.8}}}, {"quantity": "Ehrlich–Schwoebel barrier, by exchange, in eV", "methods_and_checks": ["Plane-wave PAW in the DFT code. Sites and paths were searched on a learned potential that was corrected to each member's first method, and were converged in every semilocal one, while any hybrid's values are single points. The steps lie only four to six rows apart, and wider terraces weren't tried. That, the slab's thinness and its k-mesh can each move a small value by a large part of itself. An Ehrlich–Schwoebel barrier is the descent's saddle less that of the terrace's hop. Against 5 measured barriers along steps, r²SCAN+rVV10's median error is 35% (0.27 eV), and against 10 measured Ehrlich–Schwoebel barriers it is 0.15 eV (120% of their mean size), with 0.68 eV the worst. PBEsol's are 39% and 136%, and RPBE's 30% and 98%. Always guessing the median measured value would err by 18% and 0.05 eV (44%), so both miss our marks. It was noticed afterwards that one measured descent probably counts from a trap at the step's brink. Counted so, r²SCAN+rVV10's median error falls to 0.10 eV (85%), which still misses. Real steps have kinks, at which descent can be easier."], "members": [{"member": "a B step (with a triangular microfacet) of Pt(111)", "note": "Its own record lists a doubt.", "PBEsol": 0.474, "r²SCAN+rVV10": 0.51, "RPBE": 0.468}, {"member": "a close-packed step of Pt(100)", "note": "Its own record lists a doubt.", "r²SCAN+rVV10": 0.173, "PBEsol": 0.102, "RPBE": -0.018}, {"member": "an A step (with a square microfacet) of Pt(111)", "note": "Its own record lists a doubt.", "PBEsol": 0.287, "r²SCAN+rVV10": 0.378, "RPBE": 0.233}], "agreement": {"margin": 0.02, "all methods": {"on_each_member's_sign": {"agree": 2, "disagree": 0, "too_close_to_tell": 1}, "on_each_pair's_order": {"agree": 3, "disagree": 0}}, "r²SCAN+rVV10 against PBEsol": {"on_each_member's_sign": {"agree": 3, "disagree": 0}, "on_each_pair's_order": {"agree": 3, "disagree": 0}, "mean_difference": 0.066, "mean_absolute_difference_as_percent_of_the_mean_size": 22.9, "mean_absolute_difference_in_changes_between_members_as_percent_of_their_mean_size": 14.8}, "RPBE against PBEsol": {"on_each_member's_sign": {"agree": 2, "disagree": 0, "too_close_to_tell": 1}, "on_each_pair's_order": {"agree": 3, "disagree": 0}, "mean_difference": -0.06, "mean_absolute_difference_as_percent_of_the_mean_size": 20.9, "mean_absolute_difference_in_changes_between_members_as_percent_of_their_mean_size": 30.6}}}, {"quantity": "energy at the step's foot, from the terrace, in eV", "methods_and_checks": ["Plane-wave PAW in the DFT code. Sites and paths were searched on a learned potential that was corrected to each member's first method, and were converged in every semilocal one, while any hybrid's values are single points. The steps lie only four to six rows apart, and wider terraces weren't tried. That, the slab's thinness and its k-mesh can each move a small value by a large part of itself. It is negative where the step's foot binds the adatom more strongly than the terrace does. It wasn't checked against measurements."], "members": [{"member": "a B step (with a triangular microfacet) of Pt(111)", "note": "Its own record lists a doubt.", "PBEsol": -0.772, "r²SCAN+rVV10": -0.74, "RPBE": -0.59}, {"member": "a close-packed step of Pt(100)", "note": "Its own record lists a doubt.", "r²SCAN+rVV10": -0.28, "PBEsol": -0.252, "RPBE": -0.205}, {"member": "an A step (with a square microfacet) of Pt(111)", "note": "Its own record lists a doubt.", "PBEsol": -1.02, "r²SCAN+rVV10": -0.98, "RPBE": -0.835}], "agreement": {"margin": 0.02, "all methods": {"on_each_member's_sign": {"agree": 3, "disagree": 0}, "on_each_pair's_order": {"agree": 3, "disagree": 0}}, "r²SCAN+rVV10 against PBEsol": {"on_each_member's_sign": {"agree": 3, "disagree": 0}, "on_each_pair's_order": {"agree": 3, "disagree": 0}, "mean_difference": 0.0147, "mean_absolute_difference_as_percent_of_the_mean_size": 4.9, "mean_absolute_difference_in_changes_between_members_as_percent_of_their_mean_size": 8.9}, "RPBE against PBEsol": {"on_each_member's_sign": {"agree": 3, "disagree": 0}, "on_each_pair's_order": {"agree": 3, "disagree": 0}, "mean_difference": 0.138, "mean_absolute_difference_as_percent_of_the_mean_size": 20.3, "mean_absolute_difference_in_changes_between_members_as_percent_of_their_mean_size": 18.0}}}, {"quantity": "adsorption energy at the step's foot, in eV", "methods_and_checks": ["Plane-wave PAW in the DFT code. Sites and paths were searched on a learned potential that was corrected to each member's first method, and were converged in every semilocal one, while any hybrid's values are single points. The steps lie only four to six rows apart, and wider terraces weren't tried. That, the slab's thinness and its k-mesh can each move a small value by a large part of itself. An adsorption energy is from the clean slab and the free atom, and is negative where the atom binds. Against 26 measured adsorption energies of metal atoms, nearly all on metals, r²SCAN+rVV10's median error is 26% (0.53 eV; always guessing the measured median gives 15%), and it binds too strongly in 21. That misses our mark of 10%."], "members": [{"member": "a B step (with a triangular microfacet) of Pt(111)", "note": "Its own record lists a doubt.", "PBEsol": -5.061, "r²SCAN+rVV10": -4.908, "RPBE": -4.018}, {"member": "a close-packed step of Pt(100)", "note": "Its own record lists a doubt.", "r²SCAN+rVV10": -5.201, "PBEsol": -5.345, "RPBE": -4.297}, {"member": "an A step (with a square microfacet) of Pt(111)", "note": "Its own record lists a doubt.", "PBEsol": -5.315, "r²SCAN+rVV10": -5.145, "RPBE": -4.276}], "agreement": {"margin": 0.02, "all methods": {"on_each_member's_sign": {"agree": 3, "disagree": 0}, "on_each_pair's_order": {"agree": 3, "disagree": 0}}, "r²SCAN+rVV10 against PBEsol": {"on_each_member's_sign": {"agree": 3, "disagree": 0}, "on_each_pair's_order": {"agree": 3, "disagree": 0}, "mean_difference": 0.156, "mean_absolute_difference_as_percent_of_the_mean_size": 3.0, "mean_absolute_difference_in_changes_between_members_as_percent_of_their_mean_size": 9.2}, "RPBE against PBEsol": {"on_each_member's_sign": {"agree": 3, "disagree": 0}, "on_each_pair's_order": {"agree": 3, "disagree": 0}, "mean_difference": 1.04, "mean_absolute_difference_as_percent_of_the_mean_size": 19.9, "mean_absolute_difference_in_changes_between_members_as_percent_of_their_mean_size": 3.2}}}]}